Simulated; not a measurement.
{"formula": "YAlCO", "space_group": "R-3m", "property": "spin–orbit splittings at the band edges", "method": {"name": "r²SCAN with spin–orbit coupling", "program": "dft", "known_error": "In our tests on 11 semiconductors with no atom heavier than tellurium, r²SCAN's split-off energies were typically 5% under the measured ones (in Carrier and Wei, arXiv:cond-mat/0403409), while its gaps are usually too narrow, and its spin splittings have had only one test against measurement (Sakano et al., arXiv:1205.3005)."}, "notes": ["The bands, and so the gap, were made self-consistent with spin–orbit coupling, with no atom moved.", "The crystal has an inversion, which with time reversal keeps every level twofold, so no band's spins are split.", "Coordinates of k are in the reciprocal axes of the conventional cell."], "structure": {"cell": {"a": 3.459, "c": 30.948}, "sites": [["Y", "3a", 0, 0, 0], ["Y", "3b", 0, 0, 0.5], ["Al", "6c", 0, 0, 0.2407], ["C", "6c", 0, 0, 0.1147], ["O", "6c", 0, 0, 0.2993]], "relaxed_in": "r²SCAN", "starting_structure": "a calculated one from the Open Quantum Materials Database"}, "values": {"r²SCAN_gap_without_the_coupling_eV": 0.82, "r²SCAN_gap_with_the_coupling_eV": 0.82, "valence_top_at": "Γ", "conduction_bottom_at": "zone-boundary point k = (0, 0.5, 1)", "valence_spin_splitting_meV": 0, "valence_spin_splitting_coefficient_α_eV_Å": 0, "conduction_spin_splitting_meV": 0, "conduction_spin_splitting_coefficient_α_eV_Å": 0}, "ground_state": {"method": "r²SCAN", "program": "dft", "energy_above_hull_meV_per_atom": 19, "magnetic_order": "none"}, "notes_on_the_results": {"notes": ["Without the coupling, neither edge is a threefold level that lies clear of the other bands, so no split-off energy is given.", "The remaining notes are on the crystal's structure and ground state.", "At its size, the gap in r²SCAN is typically 20 to 40% too narrow, by our tests, and can be under half the real one."]}, "run_times": {"this_property": ["r²SCAN+SOC single point with band energies (8 atoms, 128 k-points, with a search for the band edges over many further k-points): 6 s on 16 vCPUs (Intel Xeon)."]}}